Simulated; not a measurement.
{"formula": "LaMnPt2", "space_group": "R-3m", "property": "altermagnetism and spin splitting", "method": {"name": "r²SCAN", "program": "dft", "known_error": "Its classing of a given order agreed with a second analysis for all 137 antiferromagnets in our tests, so it is as sure as the calculated order and structure."}, "notes": ["The values leave out spin–orbit coupling.", "The remaining notes are on the crystal's structure and ground state.", "r²SCAN can give a metal moments that are too large, or that the real one lacks, and can choose the wrong order."], "caution": "The crystal's structure or ground state is in some doubt; see the notes after the results.", "structure": {"cell": {"a": 4.404, "c": 15.14}, "sites": [["La", "3a", 0, 0, 0], ["Mn", "3b", 0, 0, 0.5], ["Pt", "6c", 0, 0, 0.2103]], "relaxed_in": "r²SCAN", "starting_structure": "a calculated one from the Alexandria database"}, "values": {"is_altermagnet": false, "largest_spin_moment_within_a_sphere_μB": 4.01}, "ground_state": {"method": "r²SCAN", "program": "dft", "energy_above_hull_meV_per_atom": 39, "magnetic_order": "antiferromagnetic"}, "notes_on_the_results": {"notes": ["In the calculated order, spins are opposed in 2/3 of the Mn–Mn pairs at 4.40 Å and in 1/3 at 5.65 Å. The real crystal's pattern can be another.", "It isn't an altermagnet, since a translation takes one spin's atoms to the other's, which makes the two spins' bands the same at every k-point. None of the orders that were searched is one.", "The remaining notes are on the crystal's structure and ground state.", "In its magnetic order, a distortion strains the crystal by up to 0.3% and shifts atoms by up to 0.01 Å, which is averaged out in the structure that is given."]}}